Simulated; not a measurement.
{"formula": "C10H8Cl2N2OSV", "space_group": "P-1", "property": "refractive index and optical absorption", "method": {"name": "r²SCAN+rVV10 by independent particles, moved to HSE06's gap, without excitons, local fields, phonons or spin–orbit coupling", "program": "dft", "known_error": "We have no test on magnets, and in our tests on 54 other crystals with direct gaps over 1.2 eV, it missed the refractive index measured below the gap by 3% on average."}, "notes": ["In a magnet one shift for all transitions is crude, and those within an ion's own shell, which colour many such crystals, are missing.", "The onsets share the error of HSE06's gap. In our tests on seven magnetic oxides of Ti or V, HSE06's gap was 0.9 to 2.2 eV wider than the measured one.", "Coordinates of k are in the reciprocal axes of the conventional cell.", "The remaining notes are on the crystal's structure and ground state.", "Without a U, the gap in r²SCAN+rVV10 of a compound with moments on an open d shell can be several times too narrow.", "r²SCAN+rVV10 can choose the wrong magnetic order, or give one to a crystal that really has none."], "caution": "The crystal's structure or ground state is in some doubt; see the notes after the results.", "values": {"refractive_index_at_long_wavelengths": 1.81, "electronic_permittivity": 3.28, "refractive_index_at_589_nm": 1.86, "refractive_index_at_589_nm_by_polarisation": {"at 42° from a": 1.76, "at 23° from c": 1.89, "at 19° from b": 1.92}, "birefringence_at_long_wavelengths": 0.157, "birefringence_at_589_nm": 0.164, "abbe_number": 25, "onset_of_direct_absorption_at_1_per_μm_eV": 3.44, "onset_above_band_gap_eV": 0.01, "onset_of_direct_absorption_at_10_per_μm_eV": 4.96, "direct_absorption_at_589_nm_per_μm": 0, "efficiency_of_an_ideal_solar_cell_0.5_μm_thick_by_direct_absorption_percent": 1.0}, "structure": {"cell": {"a": 7.289, "b": 7.73, "c": 12.504, "alpha": 75.14, "beta": 78.17, "gamma": 63.14}, "sites": [["N", "2i", 0.1615, 0.4205, 0.1906], ["N", "2i", 0.3279, 0.3676, 0.3824], ["H", "2i", 0.0572, 0.2167, 0.1829], ["H", "2i", 0.0671, 0.0869, 0.8907], ["H", "2i", 0.1693, 0.6693, 0.6138], ["H", "2i", 0.2003, 0.8284, 0.4138], ["H", "2i", 0.2619, 0.5304, 0.9027], ["H", "2i", 0.2352, 0.3092, 0.6595], ["H", "2i", 0.3231, 0.1746, 0.9421], ["H", "2i", 0.3354, 0.128, 0.5054], ["V", "2i", 0.4395, 0.2097, 0.252], ["C", "2i", 0.0225, 0.3724, 0.1649], ["C", "2i", 0.0434, 0.239, 0.8776], ["C", "2i", 0.1275, 0.6107, 0.1715], ["C", "2i", 0.1543, 0.4857, 0.8822], ["C", "2i", 0.1867, 0.289, 0.9047], ["C", "2i", 0.2112, 0.584, 0.549], ["C", "2i", 0.2294, 0.6741, 0.4383], ["C", "2i", 0.2477, 0.3861, 0.5747], ["C", "2i", 0.2862, 0.5606, 0.3572], ["C", "2i", 0.3057, 0.2824, 0.4892], ["O", "2i", 0.3792, 0.0298, 0.2969], ["S", "2i", 0.3124, 0.664, 0.2136], ["Cl", "2i", 0.2333, 0.9099, 0.6913], ["Cl", "2i", 0.4273, 0.7765, 0.9325]], "relaxed_in": "r²SCAN+rVV10", "starting_structure": "a measured one from the Crystallography Open Database"}, "ground_state": {"method": "r²SCAN+rVV10", "program": "dft", "energy_above_hull_meV_per_atom": 263, "magnetic_order": "antiferromagnetic", "kind_of_order_is_decided_in_this_method": false}, "notes_on_the_results": {"notes": ["Every transition is moved up by 1.64 eV, which makes the least direct gap 3.44 eV, as in HSE06. That is also its band gap.", "The transition across r²SCAN+rVV10's least direct gap, at the zone-boundary point k = (0, 0, 0.5), is weak: its Kane energy 2|p|²/m is 0.03 eV, as a mean over polarisations. The first transition at that point whose mean Kane energy is 1 eV or more lies 2.83 eV higher.", "Some polarisation reaches 1 per μm at 3.44 eV, and at 4.54 eV all of them do, a spread of 1.10 eV. The first polarisation lies at 21° from c and the last at 33° from b, 85° apart. In between, the strongest absorption falls back to 0.00 per μm, at 3.66 eV.", "Up to 10 eV, the mean ε₂, smoothed by 0.1 eV, has peaks of 0.41 at 4.3 eV, 0.58 at 5.0 eV and 4.0 at 6.7 eV.", "The remaining notes are on the crystal's structure and ground state.", "The magnetic order is undecided, since the lowest states are too close to rank with confidence.", "The gap depends on the order: in r²SCAN+rVV10 and on the same k-points, another state, with a net moment of 1.0 μB per formula unit, has a gap that is 0.13 eV narrower."]}, "run_times": {"this_property": ["HSE06 single point with band energies (50 atoms, 18 k-points, bands at 6 k-points, spin-polarised): 89 s on 32 vCPUs (Intel Xeon).", "r²SCAN+rVV10 single point with independent-particle optics (50 atoms, 75 k-points, 243 bands, k·p interpolation between the k-points, spin-polarised): 8.2 min on 16 vCPUs (Intel Xeon).", "r²SCAN+rVV10 single point with independent-particle optics (50 atoms, 75 k-points, 1 k-point for the optics, 78 empty bands, spin-polarised): 8.6 min on 16 vCPUs (Intel Xeon).", "Together these used 5.3 vCPU-hours."]}}